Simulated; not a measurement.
{"formula": "Sb2Te3", "space_group": "R-3m", "property": "sound speeds, the Debye temperature, and rough estimates of the thermal conductivity", "method": {"name": "Christoffel's equation for sound, starting from the crystal as relaxed in LDA", "program": "dft", "run_in": "LDA", "by_quantity": ["Debye temperature, longitudinal speed of sound, transverse speed of sound: LDA, from the elastic constants"], "in_general": "The elastic constants, from strained cells in the ground state's own method, give the speeds and the Debye temperature. Cahill's model gives the conductivity of a glass, and Slack's formula a rough one for the crystal, with no scattering calculated and the anharmonicity guessed from Poisson's ratio. In our test on 51 measured crystals, with r²SCAN's elastic constants, Slack's was typically off by a factor of 2.6, either way. The ground state's own program gives the stresses. Our own scripts fit the elastic constants to them, and apply the published formulas.", "caveats": ["LDA has no long-range dispersion forces, so any speed that rests on contacts between neutral layers, chains or molecules is unsure."]}, "notes": ["LDA has no long-range dispersion forces, so any speed that rests on contacts between neutral layers, chains or molecules is unsure."], "structure": {"cell": {"a": 4.245, "c": 29.534}, "sites": [["Sb", "6c", 0, 0, 0.3991], ["Te", "3a", 0, 0, 0], ["Te", "6c", 0, 0, 0.2101]], "relaxed_in": "LDA", "starting_structure": "a measured one from the Crystallography Open Database"}, "values": {"longitudinal_sound_speed_of_a_polycrystal_in_km/s": 3.45, "shear_sound_speed_of_a_polycrystal_in_km/s": 2.02, "Debye_mean_of_the_sound_speeds_in_km/s": 2.15, "highest_sound_speed_in_any_direction_in_km/s": 4.21, "lowest_sound_speed_in_any_direction_in_km/s": 1.55, "acoustic_impedance_of_a_polycrystal_in_MRayl": 23.4, "Debye_temperature_from_the_elastic_constants_in_K": 204, "least_lattice_thermal_conductivity_at_300_K_by_Cahill's_model_in_W/(m_K)": 0.41, "lattice_thermal_conductivity_at_300_K_by_Slack's_formula_in_W/(m_K)": 5.8}, "notes_on_the_results": {"notes": ["Sound, from the elastic constants by the DFT code's LDA: in a polycrystal 3.45 km/s lengthwise and 2.02 in shear, from a bulk modulus of 43.9 GPa, a shear modulus of 27.7 GPa and a density of 6.77 g/cm³. Its acoustic impedance is 23.4 MRayl.", "The three waves' speeds in km/s are 3.59, 2.89 and 1.55 along a; 2.93, 2.43 and 2.43 along c. Over all directions they range from 1.55 to 4.21.", "Debye temperature: 204 K, from a mean speed of 2.15 km/s, which is over the single crystal's directions and weights the slowest waves most.", "Cahill's model gives 0.41 W/(m K) at 300 K for the conductivity that its lattice would have as a glass, which is roughly the least that it could have.", "Slack's formula gives 5.8 W/(m K) at 300 K, for 5 atoms in the primitive cell and a Grüneisen parameter of 1.45, which is only guessed from Poisson's ratio, 0.24. No scattering of phonons was calculated."]}, "run_times": {"this_calculation": ["LDA relaxation in a fixed cell for the elastic constants, 5 runs (5 atoms, 16×16×16 k-mesh): from 62 s (3 steps) to 3.0 min (4 steps) on 16 vCPUs (Intel Xeon), summing to 11 min.", "LDA single point for the elastic constants (5 atoms, 16×16×16 k-mesh): 11 s on 16 vCPUs (Intel Xeon).", "Together these used 3.1 vCPU-hours."]}}